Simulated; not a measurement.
{"material": "amorphous SiO₂/largely crystalline HfO₂ with an oxide layer of Tb", "family": "dipole layers between amorphous silica and largely crystalline hafnia", "design": {"dopant": "Tb", "codopant": null, "share": 50}, "added_cations_1e14_per_cm2": {"Tb": 7.26}, "method": "Learned potentials made this structure. NEP89 quenched the two films, and PET-MAD relaxed them, and then, with every mass set to 25 u, melted the middle of the stack at 5000 K, held it at 3200 K for 4.5 ps, cooled it to 1400 K in 9 ps and then to 100 K, and relaxed it. r²SCAN in our DFT code at 500 eV (PAW, Γ point, dipole correction) then relaxed it for up to 12 steps, towards 0.12 eV/Å. Atoms tagged 0 stayed where the potentials put them, and those tagged 2 moved as one body. The undoped stacks' and crystalline oxides' values were calculated beforehand in our DFT code, with the same PAW files. A threshold shift is the vacuum step of a blank, which is the same stack with a layer of HfO₂, less this stack's. The learned potential is poor for open 4f shells, so it melted Y in place of Tb, and only the DFT relaxation tells the two apart. There Tb is trivalent, with its 4f electrons held in the core, so their levels are left out of the gap.", "check_against_measurements": "This method missed its check: for six elements, differences between mean shifts were 0.32 V off, where 0.25 was allowed and predicting no change gives 0.44. That supports a large change's direction, and not its size. The other quantities are unchecked. No measured shift was compared for Tb.", "limits": "There is no silicon channel, gate metal or fixed charge, and the layer was put at the interface by hand. The potentials have no explicit long-range electrostatics. PET-MAD's energies favour large dipoles more than r²SCAN's do, so it probably exaggerates differences between layers. The slab's free faces can set its gap. The melt's height is fixed by an assumed volume for each oxide, which the added thickness mostly repeats.", "note": "This is one small glass. Its step scatters from glass to glass by 0.6 to 1.2 V, depending on the layer, so only the mean of many is a prediction. A state's shares are as our DFT code divides it among the atoms, and another division would give other shares.", "caution": "Some of these results are doubtful; see the notes after them.", "zero_of_the_shifts": "The blank only adds HfO₂ to HfO₂, which should shift nothing, yet its vacuum step lies 0.26 ± 0.05 V from that of the stack with no layer, for an unknown cause. So the zero of these shifts is unsure by about that much, and those from the blank were mostly more negative than the measured ones.", "threshold_shift_of_all_cells_V": {"mean": -0.387, "standard_error": 0.08, "cells": 128, "mean_from_the_stack_with_no_layer": -0.123}, "r2SCAN": {"vacuum_step_hafnia_less_silica_eV": 0.452, "slab_gap_eV": 3.384, "highest_filled_state_shares": {"O": 0.96, "Si": 0.0, "Hf": 0.04, "Tb": 0.0}, "lowest_empty_state_shares": {"O": 0.68, "Si": 0.17, "Hf": 0.01, "Tb": 0.14}, "threshold_shift_V": -1.2, "largest_force_left_eV_per_angstrom": 0.105, "dopants": {"Tb": {"effective_coordination_number": 5.17, "oxygen_bond_angstrom": 2.265, "share_of_its_oxygens_on_Si": 0.44, "share_of_its_oxygens_on_Hf": 0.59}}, "Si_O_Si_bridges": 42, "oxygens_on_one_Si": 12, "O_O_bonds": 0}, "structure_from_the_learned_potentials": {"cell_angstrom": [10.5, 10.5, 29.0], "elements": "O Si Si O Si Si O O O O O O O O Si Si O Si O O Si O Si O O O O O O O O O Si Si Si Si O Si O O O O O O O O O Si Si Si O O Si O Si Si Si O O Si O Si O O O O O O O O Si O O O O Hf O Hf Hf O O Hf O O Hf O O O O O O O O O Hf O O O O Hf Hf O Hf Hf Hf O O Hf O Hf O O Hf Hf Hf O Hf O Hf Hf O Hf O O O O O O O O O O O O Hf O O Hf O O Hf Hf O O O O Tb Tb O Tb O O Tb O Tb Tb Tb O O O O O O Tb", "tags": "00111101010010011110101010000111100000111001111110000100010111100000100121211221211121122222111212121221122221222221121211111112212111122221121211111111111111111111", "positions_angstrom": [[3.792, 8.636, 7.567], [7.759, 6.128, 5.834], [9.784, 1.244, 9.382], [6.398, 0.913, 13.017], [10.462, 8.712, 8.814], [1.378, 7.66, 11.416], [2.529, 9.743, 5.638], [4.099, 5.068, 9.751], [0.84, 8.974, 7.441], [9.469, 7.429, 8.799], [9.82, 1.981, 7.969], [0.315, 0.647, 5.949], [1.824, 9.074, 12.144], [5.934, 2.507, 5.543], [5.158, 8.145, 8.308], [7.15, 0.194, 11.752], [7.8, 4.028, 11.823], [3.194, 1.045, 9.014], [8.74, 0.32, 11.956], [5.305, 6.587, 7.926], [1.577, 2.771, 10.798], [7.894, 6.068, 7.445], [2.887, 5.117, 10.838], [7.062, 10.428, 5.498], [6.445, 3.157, 9.647], [6.581, 5.103, 5.386], [7.075, 1.338, 7.696], [5.059, 8.904, 5.26], [7.426, 7.683, 5.425], [5.175, 8.337, 9.88], [5.652, 6.769, 11.987], [4.385, 9.154, 12.196], [7.924, 3.577, 10.263], [0.003, 4.905, 5.973], [1.467, 10.311, 6.722], [2.9, 5.617, 5.767], [6.392, 8.9, 7.566], [5.436, 4.038, 5.851], [5.666, 1.108, 15.767], [2.634, 6.678, 11.124], [6.446, 0.666, 10.287], [0.161, 3.307, 5.82], [8.515, 2.015, 5.647], [8.705, 4.845, 9.593], [9.151, 7.239, 16.239], [0.58, 1.534, 10.342], [2.917, 2.33, 9.983], [8.181, 6.265, 15.349], [6.125, 1.618, 8.994], [7.073, 1.446, 6.077], [10.377, 5.223, 7.572], [4.625, 1.343, 8.275], [3.629, 8.592, 5.931], [8.717, 2.185, 10.152], [6.535, 8.962, 5.926], [9.963, 1.967, 6.349], [4.356, 5.309, 8.191], [1.202, 2.839, 12.385], [9.2, 5.596, 5.252], [3.089, 10.034, 11.682], [3.15, 10.294, 10.073], [5.558, 8.248, 11.45], [9.689, 10.13, 9.183], [1.372, 5.433, 5.299], [4.016, 4.548, 5.18], [2.956, 5.472, 7.392], [5.168, 4.098, 7.466], [2.117, 0.875, 7.796], [8.386, 2.13, 16.562], [3.246, 7.139, 5.359], [9.157, 5.873, 8.424], [6.896, 9.077, 11.774], [4.254, 7.482, 23.82], [3.514, 5.398, 14.575], [0.757, 10.296, 23.775], [6.046, 10.049, 19.514], [4.244, 9.288, 20.142], [0.756, 3.676, 22.285], [4.257, 8.928, 22.298], [1.024, 4.549, 17.48], [6.008, 5.091, 21.804], [5.13, 4.991, 15.892], [5.958, 3.549, 17.082], [0.923, 4.377, 14.788], [4.255, 3.675, 22.288], [0.603, 3.836, 20.136], [10.117, 9.633, 17.753], [6.008, 10.341, 21.814], [0.755, 5.041, 23.76], [7.754, 10.295, 23.775], [7.758, 5.042, 23.76], [2.506, 5.09, 21.804], [5.904, 1.351, 18.651], [0.306, 10.049, 14.543], [2.378, 10.006, 19.661], [7.753, 2.238, 23.816], [7.77, 3.908, 20.086], [7.753, 7.482, 23.819], [3.545, 9.108, 15.538], [6.005, 6.338, 23.39], [0.114, 7.763, 17.73], [4.254, 2.236, 23.818], [0.756, 8.929, 22.301], [9.618, 10.344, 19.662], [4.39, 1.966, 17.172], [2.507, 2.561, 22.003], [9.506, 7.815, 22.009], [7.756, 8.929, 22.299], [9.505, 10.341, 21.819], [7.497, 2.745, 18.354], [6.005, 7.814, 22.007], [2.505, 10.342, 21.816], [9.505, 6.336, 23.39], [9.504, 1.094, 23.399], [2.505, 6.337, 23.39], [0.71, 9.031, 20.214], [9.485, 4.918, 19.702], [0.756, 2.238, 23.815], [2.189, 5.49, 16.121], [6.005, 1.09, 23.397], [5.743, 8.934, 17.924], [9.983, 3.37, 16.25], [3.473, 3.67, 16.306], [8.64, 1.427, 19.243], [3.426, 2.732, 18.848], [2.117, 8.467, 18.144], [9.02, 4.142, 17.888], [9.505, 2.562, 22.005], [4.26, 10.294, 23.772], [0.801, 1.989, 16.92], [4.257, 5.041, 23.761], [3.316, 0.195, 17.863], [1.195, 7.239, 15.962], [7.84, 9.33, 20.077], [3.982, 8.392, 17.276], [9.506, 5.09, 21.803], [6.004, 2.562, 22.004], [7.754, 3.677, 22.286], [2.506, 7.816, 22.008], [1.028, 1.019, 19.499], [1.542, 2.836, 18.678], [2.506, 1.092, 23.398], [9.794, 6.752, 19.139], [0.756, 7.482, 23.819], [0.378, 6.891, 12.41], [8.66, 6.643, 13.818], [9.746, 4.64, 13.224], [10.394, 7.96, 14.327], [3.533, 4.259, 12.047], [4.539, 0.059, 14.267], [9.464, 2.542, 14.094], [0.948, 8.259, 9.99], [2.861, 3.274, 14.039], [8.631, 4.672, 15.233], [1.609, 0.04, 16.296], [7.185, 2.279, 14.772], [5.68, 4.731, 12.252], [1.491, 4.367, 10.373], [6.62, 6.327, 15.688], [3.064, 1.372, 15.29], [3.925, 6.368, 17.007], [3.064, 0.819, 12.625], [5.671, 3.846, 14.209], [10.464, 0.979, 12.958]]}, "structure_after_r2SCAN": {"cell_angstrom": [10.5, 10.5, 29.0], "elements": "O Si Si O Si Si O O O O O O O O Si Si O Si O O Si O Si O O O O O O O O O Si Si Si Si O Si O O O O O O O O O Si Si Si O O Si O Si Si Si O O Si O Si O O O O O O O O Si O O O O Hf O Hf Hf O O Hf O O Hf O O O O O O O O O Hf O O O O Hf Hf O Hf Hf Hf O O Hf O Hf O O Hf Hf Hf O Hf O Hf Hf O Hf O O O O O O O O O O O O Hf O O Hf O O Hf Hf O O O O Tb Tb O Tb O O Tb O Tb Tb Tb O O O O O O Tb", "tags": "00111101010010011110101010000111100000111001111110000100010111100000100121211221211121122222111212121221122221222221121211111112212111122221121211111111111111111111", "positions_angstrom": [[3.792, 8.636, 7.567], [7.759, 6.128, 5.834], [9.778, 1.244, 9.387], [6.32, 0.999, 12.937], [10.449, 8.715, 8.798], [1.351, 7.602, 11.352], [2.529, 9.743, 5.638], [4.142, 5.062, 9.749], [0.84, 8.974, 7.441], [9.449, 7.437, 8.772], [9.82, 1.981, 7.969], [0.315, 0.647, 5.949], [1.741, 9.008, 12.109], [5.934, 2.507, 5.543], [5.158, 8.145, 8.308], [7.104, 0.222, 11.74], [7.716, 4.024, 11.79], [3.188, 1.046, 9.012], [8.698, 0.33, 11.901], [5.305, 6.587, 7.926], [1.56, 2.81, 10.743], [7.894, 6.068, 7.445], [2.86, 5.116, 10.761], [7.062, 10.428, 5.498], [6.441, 3.158, 9.596], [6.581, 5.103, 5.386], [7.075, 1.338, 7.696], [5.059, 8.904, 5.26], [7.426, 7.683, 5.425], [5.165, 8.364, 9.87], [5.521, 6.84, 12.012], [4.292, 9.244, 12.156], [7.897, 3.577, 10.245], [0.003, 4.905, 5.973], [1.467, 10.311, 6.722], [2.9, 5.617, 5.767], [6.392, 8.9, 7.566], [5.436, 4.038, 5.851], [5.513, 1.254, 15.671], [2.637, 6.677, 11.038], [6.432, 0.661, 10.252], [0.161, 3.307, 5.82], [8.515, 2.015, 5.647], [8.699, 4.854, 9.596], [8.97, 7.323, 16.004], [0.595, 1.539, 10.303], [2.922, 2.337, 9.968], [8.006, 6.351, 15.105], [6.117, 1.619, 8.983], [7.073, 1.446, 6.077], [10.377, 5.223, 7.572], [4.625, 1.343, 8.275], [3.629, 8.592, 5.931], [8.726, 2.21, 10.148], [6.535, 8.962, 5.926], [9.963, 1.967, 6.349], [4.356, 5.309, 8.191], [1.075, 2.994, 12.284], [9.2, 5.596, 5.252], [2.95, 10.035, 11.643], [3.077, 10.28, 10.035], [5.475, 8.312, 11.463], [9.687, 10.13, 9.173], [1.372, 5.433, 5.299], [4.016, 4.548, 5.18], [2.956, 5.472, 7.392], [5.168, 4.098, 7.466], [2.117, 0.875, 7.796], [8.232, 2.247, 16.45], [3.246, 7.139, 5.359], [9.157, 5.873, 8.424], [6.82, 9.114, 11.806], [4.001, 7.6, 23.646], [3.353, 5.536, 14.478], [0.504, 10.415, 23.601], [5.827, 10.198, 19.374], [4.014, 9.374, 19.935], [0.503, 3.795, 22.111], [4.004, 9.046, 22.124], [0.861, 4.709, 17.365], [5.755, 5.21, 21.629], [4.957, 5.146, 15.793], [5.789, 3.702, 16.953], [0.777, 4.527, 14.688], [4.002, 3.794, 22.113], [0.347, 3.962, 19.972], [9.812, 9.73, 17.578], [5.755, 10.46, 21.639], [0.502, 5.16, 23.586], [7.501, 10.414, 23.6], [7.505, 5.161, 23.586], [2.253, 5.209, 21.63], [5.694, 1.512, 18.525], [0.208, 10.12, 14.45], [2.14, 10.143, 19.527], [7.5, 2.356, 23.642], [7.535, 4.053, 19.906], [7.5, 7.601, 23.644], [3.401, 9.207, 15.482], [5.752, 6.456, 23.216], [-0.133, 7.888, 17.546], [4.001, 2.354, 23.644], [0.503, 9.048, 22.126], [9.351, 10.425, 19.499], [4.212, 2.101, 17.081], [2.254, 2.68, 21.829], [9.253, 7.934, 21.834], [7.503, 9.048, 22.125], [9.252, 10.46, 21.644], [7.305, 2.874, 18.222], [5.752, 7.933, 21.833], [2.252, 10.461, 21.642], [9.252, 6.455, 23.216], [9.251, 1.213, 23.225], [2.252, 6.456, 23.216], [0.472, 9.157, 20.036], [9.242, 5.073, 19.553], [0.503, 2.357, 23.64], [2.025, 5.644, 16.032], [5.752, 1.209, 23.223], [5.592, 9.107, 17.762], [9.816, 3.494, 16.118], [3.298, 3.819, 16.212], [8.365, 1.514, 19.137], [3.207, 2.86, 18.738], [1.844, 8.69, 17.939], [8.86, 4.256, 17.742], [9.252, 2.681, 21.83], [4.007, 10.412, 23.598], [0.656, 2.145, 16.755], [4.004, 5.16, 23.586], [3.184, 0.318, 17.758], [1.019, 7.372, 15.813], [7.594, 9.418, 19.911], [3.805, 8.535, 17.24], [9.253, 5.209, 21.628], [5.751, 2.681, 21.83], [7.501, 3.796, 22.111], [2.253, 7.935, 21.834], [0.792, 1.126, 19.254], [1.328, 2.985, 18.546], [2.252, 1.211, 23.224], [9.535, 6.896, 18.946], [0.503, 7.601, 23.645], [0.347, 6.794, 12.298], [8.533, 6.7, 13.589], [9.676, 4.722, 13.081], [10.276, 8.039, 14.143], [3.45, 4.254, 11.98], [4.387, 0.157, 14.228], [9.396, 2.624, 14.026], [0.948, 8.222, 9.933], [2.725, 3.4, 14.0], [8.426, 4.747, 15.043], [1.419, 0.123, 16.257], [7.052, 2.412, 14.661], [5.604, 4.786, 12.189], [1.5, 4.38, 10.211], [6.443, 6.45, 15.419], [2.912, 1.478, 15.209], [3.761, 6.512, 16.914], [2.79, 0.836, 12.545], [5.443, 3.918, 14.124], [10.415, 1.075, 12.911]]}, "notes_on_the_results": {"known_limit": "Where our DFT code holds a lanthanide's 4f shell in the core, it uses pslibrary's PAW files with an added f projector. That projector was set by agreement with VASP, so a repeat in VASP isn't wholly independent. "}, "run_times": ["melt and quench of 2 cells with the learned potential PET-MAD, 64 runs (164 atoms): 2,140 to 5,360 s each on 4 vCPUs (AMD EPYC, Intel Xeon).", "r²SCAN relaxation in our DFT code, 128 runs (164 atoms): 125 to 1,209 s each on 16 vCPUs (AMD EPYC, Intel Xeon).", "HSE06 single point in our DFT code, 4 runs (164 atoms): 485 to 1,834 s each on 16 vCPUs (AMD EPYC, Intel Xeon)."]}